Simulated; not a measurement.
{"formula": "Zr2AlGe3", "space_group": "Amm2", "property": "optical response and colour of a metal", "method": {"name": "r²SCAN", "program": "dft", "known_error": "In our tests on 21 metals, its reflectance near 633 nm missed the measured one by 4 percentage points in the median, but by 19 to 28 in copper, TiN and AuAl₂, and in an earlier test by 38 in VN."}, "notes": ["The spectrum is that of independent particles, without local fields or spin–orbit coupling. The free electrons' damping isn't calculated, but taken as 0.1 eV. The transitions between bands are smeared by 0.1 eV, and their lifetimes, which would smooth peaks and dips, are left out.", "A reflectance is a flat surface's at normal incidence, and the colour is that of its mirror reflection in daylight. They and ε are means over polarisations. The film is free-standing and has that mean ε, and the sunlight is AM1.5G. The sphere is far smaller than the wavelength, and a value for a range is a mean over photon energy. The dip is the lowest clear local minimum from 390 to 750 nm, and its place is only rough.", "The lowest plasmon is taken as the first energy at which ε₁ rises through zero with an ε₂ under 2, or under 5 if that zero is sharp. The strongest peak of energy loss can lie far higher. Over 8 eV ε₁ often grazes zero, so the plasmon can be many eV wide, and another zero could have counted. Its energy hasn't been tested against measurement."], "values": {"unscreened_plasma_energy_of_free_electrons_eV": 3.55, "least_unscreened_plasma_energy_over_polarisations_eV": 2.65, "polarisation_of_plasmon_and_onset": "along b", "lowest_plasmon_eV": 17.64, "interband_onset_eV": null, "reflectance_percent": {"450 nm": 52, "550 nm": 52, "633 nm": 50, "650 nm": 50}, "permittivity_at_633_nm": {"ε1": 11, "ε2": 21}, "dip_in_reflectance": {"wavelength_nm": 660, "reflectance_percent": 50}, "interband_ε2": {"0.5 eV": 33, "0.75 eV": 31, "1 eV": 30, "1.25 eV": 24, "1.5 eV": 23, "2 eV": 22, "3 eV": 22, "5 eV": 14}, "colour_CIELAB": {"L*": 77, "a*": 0, "b*": -1, "C*": 1}, "sunlight_absorbed_by_an_opaque_piece_percent": 46, "daylight_through_a_10_nm_film_percent": 19, "width_of_hyperbolic_range_eV": 0.0, "absorption_of_a_small_sphere_in_water_um2_per_um3": {"400 to 700 nm": 9.4, "700 to 1350 nm": 4.7}, "mean_interband_ε2_from_800_to_2500_nm": 28}, "structure": {"cell": {"a": 3.789, "b": 3.832, "c": 14.994}, "sites": [["Zr", "2a", 0, 0, 0], ["Zr", "2b", 0.5, 0, 0.2008], ["Al", "2a", 0, 0, 0.3502], ["Ge", "2a", 0, 0, 0.6627], ["Ge", "2b", 0.5, 0, 0.5372], ["Ge", "2b", 0.5, 0, 0.8509]], "relaxed_in": "r²SCAN", "starting_structure": "a guess, made by putting other elements into another crystal's structure, and relaxing or resizing it with learned potentials"}, "ground_state": {"method": "r²SCAN", "program": "dft", "energy_above_hull_meV_per_atom": 1, "magnetic_order": "none"}, "notes_on_the_results": {"notes": ["The free electrons' plasma energy is 3.55 eV (3.2 along a, 4.5 along b and 2.6 along c). The plasmon is given for light polarised along b, where the crystal conducts best. That polarisation's ε₁ first rises through zero at 1.17 eV, but with an ε₂ of 19 that is too damped to count as a plasmon. The lowest zero that is sharp, or has little loss, is the plasmon at 17.64 eV.", "For light polarised along b, the ε₂ of the transitions between bands is already over 1 at 0.3 eV, the lowest energy that is looked at, so no onset is given. A clear window, in which it stays under 1 just above the plasmon, is looked for only where the plasmon lies under 5 eV.", "At 633 nm, depending on the polarisation, it reflects 51% along a, 47% along b and 53% along c, a contrast of 6 points.", "The absorption of a small sphere of it in water has no strong, clear peak between 0.5 and 5 eV, but rises to 38 μm² per μm³ by 5 eV. The sphere's plasmon needs ε₁ near −3.5 and a small ε₂.", "From 2.94 eV to 4.15 eV, ε₁ is negative for one polarisation and positive for another, and that is the widest of several such stretches. But to count as hyperbolic it has to be larger in size than ε₂ in both, and no such range is 0.05 eV wide. Within that stretch it comes nearest at 3.31 eV, where ε is 4.4 + 25i along a, 2.9 + 19i along b and −3.5 + 21i along c."]}, "run_times": {"this_property": ["r²SCAN single point with independent-particle optics (6 atoms, 512 k-points, 43 empty bands, k·p interpolation between the k-points): 19 min on 4 vCPUs (AMD EPYC)."]}}